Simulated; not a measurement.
{"material": "amorphous SiO₂/largely crystalline HfO₂ with an oxide layer of 50% La and 50% Ta", "family": "dipole layers between amorphous silica and largely crystalline hafnia", "design": {"dopant": "La", "codopant": "Ta", "share": 50}, "added_cations_1e14_per_cm2": {"La": 3.63, "Ta": 3.63}, "method": "Learned potentials made this structure. NEP89 quenched the two films, and PET-MAD relaxed them, and then, with every mass set to 25 u, melted the middle of the stack at 5000 K, held it at 3200 K for 4.5 ps, cooled it to 1400 K in 9 ps and then to 100 K, and relaxed it. r²SCAN at 500 eV (PAW, Γ point, dipole correction) then relaxed it for up to 12 steps, towards 0.12 eV/Å. Atoms tagged 0 stayed where the potentials put them, and those tagged 2 moved as one body. The undoped stacks' and crystalline oxides' values were calculated beforehand in the DFT code, with the same PAW files. A threshold shift is the vacuum step of a blank, which is the same stack with a layer of HfO₂, less this stack's.", "check_against_measurements": "This method missed its check: for six elements, differences between mean shifts were 0.32 V off, where 0.25 was allowed and predicting no change gives 0.44. That supports a large change's direction, and not its size. The other quantities are unchecked.", "limits": "There is no silicon channel, gate metal or fixed charge, and the layer was put at the interface by hand. The potentials have no explicit long-range electrostatics. PET-MAD's energies favour large dipoles more than r²SCAN's do, so it probably exaggerates differences between layers. The slab's free faces can set its gap. The melt's height is fixed by an assumed volume for each oxide, which the added thickness mostly repeats.", "note": "This is one small glass. Its step scatters from glass to glass by 0.6 to 1.2 V, depending on the layer, so only the mean of many is a prediction. A state's shares are as the DFT code divides it among the atoms, and another division would give other shares.", "zero_of_the_shifts": "The blank only adds HfO₂ to HfO₂, which should shift nothing, yet its vacuum step lies 0.26 ± 0.05 V from that of the stack with no layer, for an unknown cause. So the zero of these shifts is unsure by about that much, and those from the blank were mostly more negative than the measured ones.", "threshold_shift_of_all_cells_V": {"mean": -0.384, "standard_error": 0.066, "cells": 128, "mean_from_the_stack_with_no_layer": -0.119}, "r2SCAN": {"vacuum_step_hafnia_less_silica_eV": -0.852, "slab_gap_eV": 3.579, "highest_filled_state_shares": {"O": 0.95, "Si": 0.0, "Hf": 0.04, "La": 0.01, "Ta": 0.0}, "lowest_empty_state_shares": {"O": 0.34, "Si": 0.02, "Hf": 0.01, "La": 0.03, "Ta": 0.61}, "threshold_shift_V": -0.513, "largest_force_left_eV_per_angstrom": 1.185, "dopants": {"La": {"effective_coordination_number": 5.46, "oxygen_bond_angstrom": 2.431, "share_of_its_oxygens_on_Si": 0.43, "share_of_its_oxygens_on_Hf": 0.38}, "Ta": {"effective_coordination_number": 4.44, "oxygen_bond_angstrom": 1.912, "share_of_its_oxygens_on_Si": 0.17, "share_of_its_oxygens_on_Hf": 0.56}}, "Si_O_Si_bridges": 44, "oxygens_on_one_Si": 8, "O_O_bonds": 0}, "structure_from_the_learned_potentials": {"cell_angstrom": [10.5, 10.5, 30.0], "elements": "O O O O O Si Si O Si Si Si Si O O O O O O Si O O O Si O Si Si O Si Si O O O O O O Si O O O O Si O O O O Si Si Si O O O Si Si Si O O O O O O O Si O O O Si O O Si Si O O Hf O O O Hf Hf O O O O Hf O O Hf O O Hf O Hf O O O Hf O O O O O Hf Hf O O O O O O O Hf O O O O O O O Hf Hf Hf Hf O O O O O Hf O O Hf Hf O O Hf Hf O O Hf Hf O Hf Hf O O O O O O La O O La Ta O O La La O O O Ta O O Ta O Ta O O", "tags": "000111011101001011000011101100111010001100010100101011000010011110001111122112112121112111222211122221122222211211121122211122222212112112111221111111111111111111111111", "positions_angstrom": [[0.65, 7.372, 8.81], [7.923, 1.244, 9.039], [8.606, 9.774, 6.026], [2.894, 3.899, 11.782], [1.613, 0.653, 11.87], [7.073, 7.278, 10.089], [7.054, 9.508, 6.468], [5.546, 7.868, 10.175], [8.032, 2.847, 9.413], [4.187, 8.039, 11.01], [3.577, 5.791, 7.401], [9.545, 0.387, 13.97], [9.646, 9.429, 8.333], [1.666, 3.479, 5.474], [8.114, 8.521, 10.306], [0.365, 2.667, 7.572], [0.207, 3.826, 12.497], [0.05, 8.374, 10.948], [6.63, 6.561, 7.204], [2.725, 1.775, 7.095], [2.504, 6.864, 6.801], [7.392, 6.573, 8.648], [4.111, 3.183, 12.574], [1.117, 2.677, 10.352], [6.787, 4.483, 11.571], [6.426, 0.661, 8.776], [5.745, 0.488, 10.217], [9.27, 3.087, 12.198], [10.016, 9.482, 6.765], [9.395, 3.806, 5.701], [9.154, 2.929, 10.581], [7.052, 6.047, 11.183], [4.024, 9.573, 11.545], [0.58, 0.2, 6.582], [7.324, 6.337, 15.329], [1.262, 1.297, 7.585], [8.175, 3.65, 8.014], [7.003, 2.709, 5.774], [6.77, 3.542, 10.225], [2.824, 7.639, 10.253], [0.353, 3.848, 6.425], [1.536, 0.612, 9.014], [5.041, 6.431, 7.492], [4.404, 1.624, 12.131], [3.737, 4.37, 6.655], [10.495, 8.297, 12.563], [5.783, 1.675, 6.084], [3.136, 2.977, 6.09], [8.021, 4.061, 12.578], [4.432, 2.27, 5.357], [4.184, 7.03, 12.321], [7.929, 3.869, 6.427], [1.852, 6.482, 9.673], [0.926, 1.037, 10.476], [6.676, 9.743, 8.041], [6.801, 7.912, 6.299], [5.627, 1.62, 7.718], [6.175, 0.134, 5.642], [0.453, 0.543, 14.808], [0.434, 5.36, 7.042], [0.163, 8.031, 6.348], [9.564, 9.278, 9.958], [9.948, 0.294, 10.47], [0.855, 3.929, 19.343], [9.667, 9.594, 13.035], [0.928, 6.899, 7.255], [2.892, 5.455, 8.832], [7.207, 5.324, 6.317], [5.232, 0.226, 11.728], [1.354, 3.949, 11.308], [1.143, 5.458, 10.705], [1.598, 8.468, 13.157], [10.227, 3.904, 17.73], [1.515, 0.262, 22.63], [10.259, 8.368, 24.64], [6.843, 6.815, 20.993], [6.91, 8.093, 19.04], [3.262, 1.679, 23.114], [4.59, 5.307, 15.953], [1.75, 0.845, 18.486], [6.764, 0.309, 24.585], [2.586, 0.168, 16.164], [10.26, 6.928, 23.117], [6.51, 9.598, 20.309], [3.945, 8.478, 14.794], [8.388, 5.476, 20.481], [5.011, 8.042, 22.827], [3.214, 1.495, 20.991], [1.613, 0.294, 20.496], [0.11, 9.17, 17.259], [5.012, 9.515, 24.215], [8.522, 5.514, 22.631], [3.261, 0.31, 24.587], [8.508, 8.04, 22.829], [2.994, 4.089, 15.688], [8.678, 3.869, 19.276], [8.327, 6.654, 18.866], [6.758, 8.368, 24.643], [5.011, 2.793, 22.823], [6.763, 5.558, 24.586], [5.012, 4.265, 24.214], [1.776, 5.266, 20.387], [6.311, 3.959, 17.784], [10.264, 5.559, 24.59], [3.262, 5.56, 24.588], [3.262, 8.37, 24.641], [8.523, 0.262, 22.631], [1.514, 5.512, 22.631], [10.264, 0.308, 24.588], [10.33, 7.592, 18.773], [6.574, 4.327, 20.689], [8.512, 2.791, 22.828], [3.288, 6.792, 21.055], [1.208, 8.956, 19.721], [9.95, 6.988, 13.246], [1.511, 8.04, 22.83], [10.266, 6.418, 20.731], [3.151, 8.148, 19.492], [3.26, 6.93, 23.116], [6.759, 6.929, 23.117], [1.512, 9.515, 24.216], [1.808, 6.671, 18.918], [5.009, 7.118, 19.096], [1.071, 4.025, 16.164], [5.016, 0.266, 22.63], [10.264, 3.118, 24.638], [8.512, 9.514, 24.216], [6.76, 3.119, 24.64], [1.514, 2.791, 22.826], [1.514, 4.264, 24.215], [8.39, 0.208, 20.406], [3.264, 3.118, 24.64], [6.717, 1.524, 21.029], [5.006, 5.629, 20.536], [6.761, 1.681, 23.115], [8.909, 9.002, 19.54], [4.076, 9.799, 18.561], [8.515, 4.264, 24.215], [4.867, 0.302, 20.492], [7.962, 1.269, 18.761], [6.821, 2.85, 19.378], [10.263, 1.677, 23.114], [5.013, 5.515, 22.629], [6.39, 3.323, 15.035], [5.392, 4.157, 12.349], [9.224, 1.746, 13.1], [10.246, 1.041, 20.889], [8.588, 4.023, 16.34], [6.493, 8.87, 15.088], [2.304, 5.84, 14.536], [3.529, 2.644, 16.919], [9.73, 5.705, 15.118], [2.997, 7.335, 13.761], [8.333, 0.084, 14.993], [10.261, 6.042, 17.369], [2.697, 0.346, 13.759], [7.64, 1.769, 16.372], [3.364, 9.475, 20.954], [3.471, 2.96, 14.062], [3.555, 4.408, 20.118], [6.426, 4.801, 16.066], [6.084, 10.222, 12.954], [5.394, 0.522, 16.144], [0.772, 0.361, 16.932], [5.15, 1.605, 18.862], [4.064, 0.881, 17.354], [6.841, 8.774, 17.227], [10.067, 1.81, 17.131]]}, "structure_after_r2SCAN": {"cell_angstrom": [10.5, 10.5, 30.0], "elements": "O O O O O Si Si O Si Si Si Si O O O O O O Si O O O Si O Si Si O Si Si O O O O O O Si O O O O Si O O O O Si Si Si O O O Si Si Si O O O O O O O Si O O O Si O O Si Si O O Hf O O O Hf Hf O O O O Hf O O Hf O O Hf O Hf O O O Hf O O O O O Hf Hf O O O O O O O Hf O O O O O O O Hf Hf Hf Hf O O O O O Hf O O Hf Hf O O Hf Hf O O Hf Hf O Hf Hf O O O O O O La O O La Ta O O La La O O O Ta O O Ta O Ta O O", "tags": "000111011101001011000011101100111010001100010100101011000010011110001111122112112121112111222211122221122222211211121122211122222212112112111221111111111111111111111111", "positions_angstrom": [[0.65, 7.372, 8.81], [7.923, 1.244, 9.039], [8.606, 9.774, 6.026], [2.898, 3.961, 11.654], [1.594, 0.689, 11.851], [7.1, 7.298, 10.097], [7.054, 9.508, 6.468], [5.58, 7.907, 10.257], [8.021, 2.852, 9.399], [4.204, 8.064, 11.094], [3.577, 5.791, 7.401], [9.547, 0.512, 13.897], [9.646, 9.429, 8.333], [1.666, 3.479, 5.474], [8.191, 8.503, 10.324], [0.365, 2.667, 7.572], [0.225, 3.848, 12.453], [0.213, 8.549, 10.903], [6.63, 6.561, 7.204], [2.725, 1.775, 7.095], [2.504, 6.864, 6.801], [7.392, 6.573, 8.648], [4.074, 3.279, 12.529], [1.117, 2.694, 10.302], [6.779, 4.502, 11.531], [6.426, 0.661, 8.776], [5.696, 0.551, 10.187], [9.28, 3.153, 12.113], [10.016, 9.482, 6.765], [9.395, 3.806, 5.701], [9.187, 3.031, 10.495], [7.086, 6.057, 11.162], [4.044, 9.626, 11.562], [0.58, 0.2, 6.582], [7.222, 6.759, 15.067], [1.262, 1.297, 7.585], [8.175, 3.65, 8.014], [7.003, 2.709, 5.774], [6.755, 3.53, 10.208], [2.874, 7.61, 10.297], [0.353, 3.848, 6.425], [1.536, 0.612, 9.014], [5.041, 6.431, 7.492], [4.38, 1.697, 12.16], [3.737, 4.37, 6.655], [10.687, 8.38, 12.514], [5.783, 1.675, 6.084], [3.136, 2.977, 6.09], [8.02, 4.09, 12.529], [4.432, 2.27, 5.357], [4.195, 7.125, 12.452], [7.929, 3.869, 6.427], [1.867, 6.5, 9.675], [0.913, 1.064, 10.46], [6.676, 9.743, 8.041], [6.801, 7.912, 6.299], [5.627, 1.62, 7.718], [6.175, 0.134, 5.642], [0.412, 0.87, 14.73], [0.434, 5.36, 7.042], [0.163, 8.031, 6.348], [9.599, 9.323, 9.955], [9.909, 0.365, 10.442], [0.572, 4.533, 19.319], [9.837, 9.622, 13.125], [0.928, 6.899, 7.255], [2.892, 5.455, 8.832], [7.207, 5.324, 6.317], [5.209, 0.313, 11.7], [1.342, 3.98, 11.239], [1.092, 5.476, 10.648], [1.782, 8.481, 13.152], [9.976, 4.461, 17.693], [1.241, 0.989, 22.483], [9.986, 9.094, 24.493], [6.579, 7.515, 20.844], [6.664, 8.791, 18.954], [2.988, 2.406, 22.967], [4.395, 5.85, 15.157], [1.573, 1.434, 18.352], [6.49, 1.036, 24.438], [2.47, 0.784, 16.079], [9.986, 7.654, 22.97], [6.272, 10.311, 20.205], [3.922, 8.839, 14.89], [8.11, 6.156, 20.33], [4.737, 8.769, 22.68], [2.943, 2.193, 20.853], [1.344, 0.983, 20.364], [-0.034, 9.678, 17.138], [4.738, 10.242, 24.068], [8.249, 6.24, 22.484], [2.988, 1.036, 24.44], [8.235, 8.766, 22.682], [2.766, 4.458, 15.46], [8.388, 4.546, 19.118], [8.082, 7.345, 18.734], [6.484, 9.095, 24.496], [4.737, 3.52, 22.676], [6.489, 6.285, 24.439], [4.738, 4.991, 24.067], [1.498, 5.953, 20.249], [5.982, 4.613, 17.49], [9.991, 6.285, 24.443], [2.988, 6.287, 24.441], [2.989, 9.096, 24.494], [8.249, 0.989, 22.484], [1.24, 6.239, 22.484], [9.99, 1.034, 24.441], [10.077, 8.228, 18.663], [6.278, 5.042, 20.442], [8.238, 3.517, 22.681], [3.007, 7.508, 20.909], [0.926, 9.613, 19.64], [10.051, 7.019, 12.983], [1.237, 8.767, 22.683], [9.996, 7.097, 20.585], [2.878, 8.848, 19.356], [2.986, 7.656, 22.969], [6.485, 7.656, 22.97], [1.238, 10.241, 24.069], [1.545, 7.347, 18.768], [4.747, 7.808, 18.951], [0.855, 4.307, 16.093], [4.743, 0.993, 22.483], [9.99, 3.844, 24.491], [8.238, 10.24, 24.069], [6.486, 3.846, 24.492], [1.241, 3.517, 22.679], [1.24, 4.99, 24.068], [8.127, 0.926, 20.255], [2.99, 3.845, 24.493], [6.476, 2.273, 20.865], [4.721, 6.339, 20.388], [6.487, 2.407, 22.968], [8.656, 9.71, 19.396], [3.931, 10.45, 18.45], [8.241, 4.991, 24.068], [4.61, 1.004, 20.37], [7.679, 1.96, 18.582], [6.527, 3.541, 19.152], [9.989, 2.404, 22.967], [4.739, 6.242, 22.482], [6.267, 3.669, 14.802], [5.358, 4.228, 12.262], [9.176, 1.762, 12.912], [9.977, 1.751, 20.73], [8.352, 4.457, 16.159], [6.508, 9.101, 14.953], [1.84, 6.226, 14.689], [3.437, 3.314, 16.851], [9.751, 6.009, 14.978], [3.143, 7.425, 14.021], [8.313, 0.307, 14.912], [10.035, 6.464, 17.315], [2.698, 0.431, 13.758], [7.517, 2.152, 16.164], [3.09, 10.181, 20.806], [3.344, 3.163, 13.988], [3.276, 5.129, 19.956], [6.27, 5.217, 15.72], [6.152, 10.358, 12.876], [5.246, 1.142, 16.04], [0.602, 0.887, 16.802], [4.894, 2.298, 18.767], [3.922, 1.498, 17.231], [6.664, 9.368, 17.106], [9.837, 2.235, 17.015]]}, "run_times": ["melt and quench of 2 cells with the learned potential PET-MAD, 64 runs (168 atoms): 2,310 to 6,753 s each on 4 vCPUs (AMD EPYC, Intel Xeon).", "r²SCAN relaxation, 128 runs (168 atoms): 128 to 709 s each on 16 vCPUs (AMD EPYC, Intel Xeon).", "HSE06 single point, 4 runs (168 atoms): 451 to 754 s each on 16 vCPUs (AMD EPYC)."]}